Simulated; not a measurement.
{"reaction": "AlMe2(CF3) → AlMe(CF3) + Me", "what": "Loss of Me from dimethyl(trifluoromethyl)aluminium as a radical, in the gas", "ligands": {"Me": "methyl", "CF3": "trifluoromethyl"}, "about": "Each species is calculated as one uncharged molecule in vacuum, in its lowest form found, whatever its form in a real solid, liquid or vapour. Molecules are chosen to fill series, and some have never been made.", "series": ["Loss of Me from MMe2(CF3) as a radical, in the gas", "Loss of X from Al(CF3)X2 as a radical, in the gas", "Loss of Me from AlMe2Z as a radical, in the gas"], "method": {"program": "Our DFT code, in Gaussian basis sets, with all electrons and scalar relativity (X2C).", "structures": "Shapes, conformers and spins were searched with the learned potential OrbMol-v2. The lowest few of each spin were then relaxed in PBE0-D3(BJ), which also gave the harmonic vibrations. That used x2c-TZVPPall on C and H, and the energies' basis on other atoms.", "energies": "Single points on those structures, each with a search for lower electronic states, in x2c-TZVPPall (quadruple zeta from K on) with added diffuse functions, and with no counterpoise correction. Open shells are unrestricted, and so is a singlet where that lowers it. Each species has the spin that is lowest in ωB97M-V, which is the main method. ωB97M(2) is a double hybrid.", "CCSD(T)": "On restricted Hartree–Fock orbitals, in x2c-TZVPPall, plus MP2's change on going to x2c-QZVPPall with added diffuse functions. Hf to Hg instead have cc-pwCVTZ-PP and cc-pwCVQZ-PP, with core potentials. The valence is correlated, with any shells just under it, and the rest is frozen. It isn't extrapolated to a complete basis.", "ωB97M-V in PySCF": "A repeat in a second code, PySCF, on the same structures, in def2-TZVPPD, which has core potentials beyond Kr and otherwise no relativity.", "thermal_terms": "An ideal gas at 1 bar, of rigid rotors with PBE0-D3(BJ)'s unscaled harmonic vibrations. The entropy of modes under about 100 cm⁻¹ is damped by Grimme's formula. Only one conformer counts, so entropies and free energies of floppy molecules are rough. All the methods share these terms, and the spin–orbit shift.", "charges_and_bond_orders": "Intrinsic charges and spin populations come from our DFT code's own form of intrinsic atomic orbitals, and bond orders are Wiberg–Mayer indices in similar orbitals.", "spin_orbit_coupling": "Only degenerate radicals' first-order lowering is counted, from their PBE0 orbitals, or for a free atom from our DFT code's built-in PBE atom."}, "check_against_measurements": "This reaction counts as unchecked, as the check had too few cases like it. On 36 measured main-group bond enthalpies (nearly all to H, halogens or alkyls, and none of them to Ga or In), ωB97M-V is off by a mean of 10 kJ/mol (3.1%), and passes the marks that were set beforehand.", "check_of_the_search": "Of 139 random reactions that were searched again, with 2.5 times the effort and other random starts, 0 of 263 species and 2 of 32 saddles came out over 4 kJ/mol lower. The largest fall in a barrier was 41 kJ/mol (13%). The reaction enthalpies moved by a mean of 0.1 kJ/mol (0.04%). That leaves out 1 whose repeat hadn't ended.", "products_less_reactants": {"enthalpy_at_298_K_kJ_per_mol": {"ωB97M-V": 359.6, "PBE0-D3(BJ)": 336.0, "r²SCAN-D4": 323.3, "ωB97M(2)": 355.3, "CCSD(T)": 348.7, "ωB97M-V in PySCF": 359.4}, "agreement": "The 6 values agree on its sign. They span 36 kJ/mol, or 10% of ωB97M-V's.", "its_parts_kJ_per_mol": {"ωB97M-V electronic energy": 372.4, "spin–orbit shift": 0.0, "PBE0-D3(BJ) zero-point energy": -16.3, "heating to 298 K": 3.6}, "PBE0-D3(BJ)_entropy_at_298_K_J_per_mol_K": 149, "ωB97M-V_Gibbs_energy_at_1_bar_kJ_per_mol": {"298 K": 315, "500 K": 283, "700 K": 251}, "D3(BJ)_dispersion's_part_of_PBE0's_value_kJ_per_mol": 4.5}, "the_broken_bond_in_PBE0-D3(BJ)": {"ligand": "Me", "distances_Å": {"Al–C": 1.941}, "bond_order": 0.86, "relaxed_force_constant_N_per_m": 238, "ligand's_intrinsic_charge_e": -0.36, "ligand's_Bader_charge_e": -0.74, "electronic_energy_to_part_the_unrelaxed_fragments_kJ_per_mol": 389, "their_relaxation_afterwards_kJ_per_mol": {"the rest": -2, "the ligand": -39}}, "ceilings_on_the_rate": {"method": "A rough ceiling, as no path was searched: the equilibrium constant, times the rate at which the two products would rejoin if every collision of hard spheres 5 Å across did so, and at most kT/h. A barrier to rejoining, a change of spin or the need to line up makes the real rate lower, perhaps by powers of ten. It's the forward rate alone, in the high-pressure limit, so a small molecule at a reactor's pressure can be far slower, and a surface far faster. The rates aren't checked against measurements, and an error of 10 kJ/mol changes one 8-fold at 300 °C. The methods share their entropies, whose error can be tenfold too, and isn't in the spread.", "200 °C": {"log10_of_the_rate_per_s": {"ωB97M-V": -21.7, "PBE0-D3(BJ)": -19.1, "r²SCAN-D4": -17.7, "ωB97M(2)": -21.2, "CCSD(T)": -20.5}, "spread_across_methods_in_powers_of_ten": 4.0, "in_ωB97M-V": {"set_by": "the products' parting", "ΔH_kJ_per_mol": 359, "log10_of_the_prefactor_of_exp(−ΔH/RT)_per_s": 18.0}}, "300 °C": {"log10_of_the_rate_per_s": {"ωB97M-V": -14.8, "PBE0-D3(BJ)": -12.6, "r²SCAN-D4": -11.5, "ωB97M(2)": -14.4, "CCSD(T)": -13.8}, "spread_across_methods_in_powers_of_ten": 3.3, "in_ωB97M-V": {"set_by": "the products' parting", "ΔH_kJ_per_mol": 359, "log10_of_the_prefactor_of_exp(−ΔH/RT)_per_s": 17.9}}, "400 °C": {"log10_of_the_rate_per_s": {"ωB97M-V": -9.9, "PBE0-D3(BJ)": -8.1, "r²SCAN-D4": -7.1, "ωB97M(2)": -9.6, "CCSD(T)": -9.0}, "spread_across_methods_in_powers_of_ten": 2.8, "in_ωB97M-V": {"set_by": "the products' parting", "ΔH_kJ_per_mol": 358, "log10_of_the_prefactor_of_exp(−ΔH/RT)_per_s": 17.9}}}, "species": [{"species": "AlMe2(CF3)", "name": "dimethyl(trifluoromethyl)aluminium", "formula": "C3H6AlF3", "spin": "singlet", "starts_relaxed": {"by the learned potential": 16, "by DFT, until clearly higher": 1}, "in_PBE0-D3(BJ)": {"bonds_to_the_centre": [{"ligand": "Me", "count": 2, "distances_Å": {"Al–C": 1.941}, "bond_order": 0.86, "relaxed_force_constant_N_per_m": 238, "ligand's_intrinsic_charge_e": -0.36}, {"ligand": "CF3", "count": 1, "distances_Å": {"Al–C": 2.036}, "bond_order": 0.71, "relaxed_force_constant_N_per_m": 194, "ligand's_intrinsic_charge_e": -0.4}], "angles_degrees": {"C–Al–C": [116, 128]}, "centre's_charge_e": {"intrinsic": 1.13, "Bader": 2.3}, "dipole_moment_D": 3.24, "highest_filled_level_eV": -8.24, "orbital_gap_eV": 6.99, "zero_point_energy_kJ_per_mol": 221.1, "entropy_at_298_K_J_per_mol_K": 417, "strongest_harmonic_infrared_bands_[cm⁻¹,km/mol]": [[730, 101], [751, 126], [1046, 217], [1074, 213], [1206, 108]], "atoms_Å": "Al 0.000 0.000 0.000; C -0.186 0.350 1.900; H -1.222 0.195 2.217; H 0.104 1.364 2.181; H 0.418 -0.351 2.484; C 0.564 1.237 -1.385; H -0.042 2.148 -1.366; H 1.600 1.551 -1.223; H 0.499 0.808 -2.386; F 0.660 -2.520 -1.123; C -0.436 -1.891 -0.616; F -0.912 -2.709 0.352; F -1.363 -1.918 -1.609"}}, {"species": "AlMe(CF3)", "name": "methyl(trifluoromethyl)aluminium", "formula": "C2H3AlF3", "spin": "doublet", "⟨S²⟩_in_ωB97M-V": 0.751, "starts_relaxed": {"by the learned potential": 16, "by DFT, until clearly higher": 2}, "in_PBE0-D3(BJ)": {"bonds_to_the_centre": [{"ligand": "Me", "count": 1, "distances_Å": {"Al–C": 1.956}, "bond_order": 0.9, "relaxed_force_constant_N_per_m": 215, "ligand's_intrinsic_charge_e": -0.34}, {"ligand": "CF3", "count": 1, "distances_Å": {"Al–C": 2.058}, "bond_order": 0.74, "relaxed_force_constant_N_per_m": 173, "ligand's_intrinsic_charge_e": -0.38}], "angles_degrees": {"C–Al–C": [113]}, "centre's_charge_e": {"intrinsic": 0.72, "Bader": 1.51}, "centre's_intrinsic_spin_population": 0.82, "dipole_moment_D": 2.92, "highest_filled_level_eV": -6.02, "orbital_gap_eV": 3.33, "zero_point_energy_kJ_per_mol": 126.6, "entropy_at_298_K_J_per_mol_K": 371, "strongest_harmonic_infrared_bands_[cm⁻¹,km/mol]": [[628, 43], [684, 46], [1056, 239], [1087, 202], [1170, 187]], "atoms_Å": "Al 0.000 0.000 0.000; C 0.617 0.842 -1.654; H 0.092 1.793 -1.786; H 0.464 0.232 -2.544; H 1.685 1.068 -1.563; F 1.665 1.389 1.833; C 0.335 1.174 1.656; F -0.225 2.402 1.511; F -0.123 0.692 2.829"}}, {"species": "Me", "name": "methyl radical", "formula": "CH3", "smiles": "[CH3]", "spin": "doublet", "⟨S²⟩_in_ωB97M-V": 0.753}], "run_times": ["search over shapes, conformers and spins, with the learned potential OrbMol-v2, 3 runs (4 to 13 atoms): 14 to 36 s each on 4 vCPUs (AMD EPYC).", "PBE0-D3(BJ) relaxations and vibrations, in our DFT code, 3 runs (4 to 13 atoms): 14 to 150 s each on 4 vCPUs (AMD EPYC, Intel Xeon).", "single points in four functionals, with PBE0's charges and bond orders, in our DFT code, 3 runs (4 to 13 atoms): 15 to 90 s each on 4 vCPUs (AMD EPYC).", "CCSD(T) in a triple-zeta basis, and MP2 in a quadruple-zeta one, in our DFT code (13 atoms): 74 s on 16 vCPUs (AMD EPYC).", "CCSD(T) in a triple-zeta basis, and MP2 in a quadruple-zeta one, in our DFT code (9 atoms): 250 s on 8 vCPUs (AMD EPYC).", "CCSD(T) in a triple-zeta basis, and MP2 in a quadruple-zeta one, in our DFT code (4 atoms): 4 s on 4 vCPUs (AMD EPYC).", "PBE0-D3(BJ) single points of the two unrelaxed fragments, in our DFT code (9 atoms): 10 s on 4 vCPUs (AMD EPYC)."]}